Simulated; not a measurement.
{"series": "Ions by the loss of X from TaH2X, in the gas", "what_changes": "the ligand X", "about": "These values are gathered from the members' own records, and the series may have further members that aren't given here. A pair of members is compared in the methods that have both. The methods disagree on it if two put it in opposite orders, each by more than any stated margin, and it's otherwise too close to tell if one is within that margin. Signs are counted likewise. A percentage is null where the mean size is within the margin. Agreement between methods doesn't show that they're right.", "quantities": [{"quantity": "the threshold at 0 K of dissociative attachment, with the electron on what is lost, in eV", "methods_and_checks": ["A threshold is the least energy that an electron has to bring for the parts at rest, with no barrier or resonance calculated, and a negative one means that the step gives out energy. Single points in PySCF, in a triple-zeta basis with diffuse functions (quadruple zeta for CCSD(T)), on ωB97X-D3(BJ) structures, with a shared spin–orbit shift and, unless the value is vertical, zero-point energy. A member may never have been made. Each ion has the lowest form that any start reached. Other isomers weren't searched for, and may lie lower. Thresholds of attachment aren't checked against measurements."], "members": [{"member": "e⁻ + TaH3 → TaH2 + H⁻ (X = H)", "note": "The doublet of TaH2 lies too close to its quartet to be sure of its spin.", "ωB97M-V": 2.45, "PBE0-D3(BJ)": 2.47, "r²SCAN-D4": 2.44, "B2GP-PLYP-D3(BJ)": 2.65, "CCSD(T)": 2.48}, {"member": "e⁻ + TaH2F → TaH2 + F⁻ (X = F)", "note": "The doublet of TaH2 lies too close to its quartet to be sure of its spin.", "ωB97M-V": 3.56, "PBE0-D3(BJ)": 3.51, "r²SCAN-D4": 3.6, "B2GP-PLYP-D3(BJ)": 3.57, "CCSD(T)": 3.56}, {"member": "e⁻ + TaH2Cl → TaH2 + Cl⁻ (X = Cl)", "note": "The doublet of TaH2 lies too close to its quartet to be sure of its spin.", "ωB97M-V": 1.68, "PBE0-D3(BJ)": 1.67, "r²SCAN-D4": 1.7, "B2GP-PLYP-D3(BJ)": 1.8, "CCSD(T)": 1.73}], "agreement": {"margin": 0.05, "all methods": {"on_each_member's_sign": {"agree": 3, "disagree": 0}, "on_each_pair's_order": {"agree": 3, "disagree": 0}}, "PBE0-D3(BJ) against ωB97M-V": {"on_each_member's_sign": {"agree": 3, "disagree": 0}, "on_each_pair's_order": {"agree": 3, "disagree": 0}, "mean_difference": -0.0133, "mean_absolute_difference_as_percent_of_the_mean_size": 1.0, "mean_absolute_difference_in_changes_between_members_as_percent_of_their_mean_size": 3.7}, "r²SCAN-D4 against ωB97M-V": {"on_each_member's_sign": {"agree": 3, "disagree": 0}, "on_each_pair's_order": {"agree": 3, "disagree": 0}, "mean_difference": 0.0167, "mean_absolute_difference_as_percent_of_the_mean_size": 0.9, "mean_absolute_difference_in_changes_between_members_as_percent_of_their_mean_size": 2.7}, "B2GP-PLYP-D3(BJ) against ωB97M-V": {"on_each_member's_sign": {"agree": 3, "disagree": 0}, "on_each_pair's_order": {"agree": 3, "disagree": 0}, "mean_difference": 0.11, "mean_absolute_difference_as_percent_of_the_mean_size": 4.3, "mean_absolute_difference_in_changes_between_members_as_percent_of_their_mean_size": 10.1}, "CCSD(T) against ωB97M-V": {"on_each_member's_sign": {"agree": 3, "disagree": 0}, "on_each_pair's_order": {"agree": 3, "disagree": 0}, "mean_difference": 0.0267, "mean_absolute_difference_as_percent_of_the_mean_size": 1.0, "mean_absolute_difference_in_changes_between_members_as_percent_of_their_mean_size": 2.7}}}, {"quantity": "the threshold at 0 K of dissociative ionisation, in eV", "methods_and_checks": ["A threshold is the least energy that an electron has to bring for the parts at rest, with no barrier or resonance calculated, and a negative one means that the step gives out energy. Single points in PySCF, in a triple-zeta basis with diffuse functions (quadruple zeta for CCSD(T)), on ωB97X-D3(BJ) structures, with a shared spin–orbit shift and, unless the value is vertical, zero-point energy. A member may never have been made. Each ion has the lowest form that any start reached. Other isomers weren't searched for, and may lie lower. The check that follows covers only the members that are marked as within it. On 16 measured thresholds of dissociative ionisation (of halomethanes, three hydrides and three carbonyls), ωB97M-V is off by a mean of 0.25 eV (2.1%), which passes the limit of 3% that was set beforehand, as do its trends."], "members": [{"member": "e⁻ + TaH3 → TaH2⁺ + H + 2 e⁻ (X = H)", "ωB97M-V": 10.55, "PBE0-D3(BJ)": 10.52, "r²SCAN-D4": 10.6, "B2GP-PLYP-D3(BJ)": 10.45, "CCSD(T)": 10.55}, {"member": "e⁻ + TaH2F → TaH2⁺ + F + 2 e⁻ (X = F)", "ωB97M-V": 14.24, "PBE0-D3(BJ)": 14.19, "r²SCAN-D4": 14.36, "B2GP-PLYP-D3(BJ)": 14.22, "CCSD(T)": 14.26}, {"member": "e⁻ + TaH2Cl → TaH2⁺ + Cl + 2 e⁻ (X = Cl)", "ωB97M-V": 12.61, "PBE0-D3(BJ)": 12.65, "r²SCAN-D4": 12.75, "B2GP-PLYP-D3(BJ)": 12.6, "CCSD(T)": 12.6}], "agreement": {"margin": 0.05, "all methods": {"on_each_member's_sign": {"agree": 3, "disagree": 0}, "on_each_pair's_order": {"agree": 3, "disagree": 0}}, "PBE0-D3(BJ) against ωB97M-V": {"on_each_member's_sign": {"agree": 3, "disagree": 0}, "on_each_pair's_order": {"agree": 3, "disagree": 0}, "mean_difference": -0.0133, "mean_absolute_difference_as_percent_of_the_mean_size": 0.3, "mean_absolute_difference_in_changes_between_members_as_percent_of_their_mean_size": 2.4}, "r²SCAN-D4 against ωB97M-V": {"on_each_member's_sign": {"agree": 3, "disagree": 0}, "on_each_pair's_order": {"agree": 3, "disagree": 0}, "mean_difference": 0.103, "mean_absolute_difference_as_percent_of_the_mean_size": 0.8, "mean_absolute_difference_in_changes_between_members_as_percent_of_their_mean_size": 2.4}, "B2GP-PLYP-D3(BJ) against ωB97M-V": {"on_each_member's_sign": {"agree": 3, "disagree": 0}, "on_each_pair's_order": {"agree": 3, "disagree": 0}, "mean_difference": -0.0433, "mean_absolute_difference_as_percent_of_the_mean_size": 0.3, "mean_absolute_difference_in_changes_between_members_as_percent_of_their_mean_size": 2.4}, "CCSD(T) against ωB97M-V": {"on_each_member's_sign": {"agree": 3, "disagree": 0}, "on_each_pair's_order": {"agree": 3, "disagree": 0}, "mean_difference": 0.00333, "mean_absolute_difference_as_percent_of_the_mean_size": 0.1, "mean_absolute_difference_in_changes_between_members_as_percent_of_their_mean_size": 0.8}}}, {"quantity": "the threshold at 0 K of dissociative attachment, with the electron on what remains, in eV", "methods_and_checks": ["A threshold is the least energy that an electron has to bring for the parts at rest, with no barrier or resonance calculated, and a negative one means that the step gives out energy. Single points in PySCF, in a triple-zeta basis with diffuse functions (quadruple zeta for CCSD(T)), on ωB97X-D3(BJ) structures, with a shared spin–orbit shift and, unless the value is vertical, zero-point energy. A member may never have been made. Each ion has the lowest form that any start reached. Other isomers weren't searched for, and may lie lower. Thresholds of attachment aren't checked against measurements."], "members": [{"member": "e⁻ + TaH3 → TaH2⁻ + H (X = H)", "note": "The methods disagree on the spin of TaH2⁻: the quintet is lower in PBE0-D3(BJ) and r²SCAN-D4, by up to 0.20 eV. The relaxed TaH2⁻ is taken as the triplet in every method. In the reference determinant of B2GP-PLYP-D3(BJ), TaH2⁻ is a mixture of spins (⟨S²⟩ is 2.36, against 2.00 for a pure triplet), which makes B2GP-PLYP-D3(BJ) less sure.", "ωB97M-V": 2.3, "PBE0-D3(BJ)": 2.26, "r²SCAN-D4": 2.34, "B2GP-PLYP-D3(BJ)": 2.34, "CCSD(T)": 2.14}, {"member": "e⁻ + TaH2F → TaH2⁻ + F (X = F)", "note": "The methods disagree on the spin of TaH2⁻: the quintet is lower in PBE0-D3(BJ) and r²SCAN-D4, by up to 0.20 eV. The relaxed TaH2⁻ is taken as the triplet in every method. In the reference determinant of B2GP-PLYP-D3(BJ), TaH2⁻ is a mixture of spins (⟨S²⟩ is 2.36, against 2.00 for a pure triplet), which makes B2GP-PLYP-D3(BJ) less sure.", "ωB97M-V": 5.98, "PBE0-D3(BJ)": 5.93, "r²SCAN-D4": 6.11, "B2GP-PLYP-D3(BJ)": 6.1, "CCSD(T)": 5.85}, {"member": "e⁻ + TaH2Cl → TaH2⁻ + Cl (X = Cl)", "note": "The methods disagree on the spin of TaH2⁻: the quintet is lower in PBE0-D3(BJ) and r²SCAN-D4, by up to 0.20 eV. The relaxed TaH2⁻ is taken as the triplet in every method. In the reference determinant of B2GP-PLYP-D3(BJ), TaH2⁻ is a mixture of spins (⟨S²⟩ is 2.36, against 2.00 for a pure triplet), which makes B2GP-PLYP-D3(BJ) less sure.", "ωB97M-V": 4.36, "PBE0-D3(BJ)": 4.39, "r²SCAN-D4": 4.5, "B2GP-PLYP-D3(BJ)": 4.49, "CCSD(T)": 4.19}], "agreement": {"margin": 0.05, "all methods": {"on_each_member's_sign": {"agree": 3, "disagree": 0}, "on_each_pair's_order": {"agree": 3, "disagree": 0}}, "PBE0-D3(BJ) against ωB97M-V": {"on_each_member's_sign": {"agree": 3, "disagree": 0}, "on_each_pair's_order": {"agree": 3, "disagree": 0}, "mean_difference": -0.02, "mean_absolute_difference_as_percent_of_the_mean_size": 0.9, "mean_absolute_difference_in_changes_between_members_as_percent_of_their_mean_size": 2.2}, "r²SCAN-D4 against ωB97M-V": {"on_each_member's_sign": {"agree": 3, "disagree": 0}, "on_each_pair's_order": {"agree": 3, "disagree": 0}, "mean_difference": 0.103, "mean_absolute_difference_as_percent_of_the_mean_size": 2.5, "mean_absolute_difference_in_changes_between_members_as_percent_of_their_mean_size": 2.7}, "B2GP-PLYP-D3(BJ) against ωB97M-V": {"on_each_member's_sign": {"agree": 3, "disagree": 0}, "on_each_pair's_order": {"agree": 3, "disagree": 0}, "mean_difference": 0.0967, "mean_absolute_difference_as_percent_of_the_mean_size": 2.3, "mean_absolute_difference_in_changes_between_members_as_percent_of_their_mean_size": 2.4}, "CCSD(T) against ωB97M-V": {"on_each_member's_sign": {"agree": 3, "disagree": 0}, "on_each_pair's_order": {"agree": 3, "disagree": 0}, "mean_difference": -0.153, "mean_absolute_difference_as_percent_of_the_mean_size": 3.6, "mean_absolute_difference_in_changes_between_members_as_percent_of_their_mean_size": 1.1}}}]}